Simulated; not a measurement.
{"material": "amorphous Ge₅Te₈₁Se₁₄", "nominal_atomic_percent": {"Ge": 5.0, "Se": 14.0, "Te": 81.0}, "how_its_cells_were_made": "A learned potential (a NEP) cooled 6 melts of about 100 atoms (starting temperature 1200 K) at 0.7 K/ps, under 0.3 GPa, and another, PET-MAD, annealed them. VASP, in r²SCAN+rVV10 without spin, then relaxed each glass's atoms and volume at 0 K. The melts were cooled under a load, which was chosen to bring six trial glasses near their measured densities. So fast a quench leaves more disorder than a real glass has, and the composition may really crystallise or unmix.", "cell": "Number 1 of 6. One cell's values scatter about the glass's.", "atoms_in_the_cell": {"Ge": 5, "Se": 14, "Te": 81}, "structure": {"method": "A learned potential's quench, last relaxed in r²SCAN+rVV10 by our DFT code.", "cubic_cell_side_angstrom": 15.236, "positions_angstrom": {"Ge": [[1.39, 8.39, 8.61], [1.21, 8.46, 2.99], [3.06, 5.3, 3.25], [4.11, 8.03, 10.98], [3.43, 13.67, 12.54]], "Se": [[1.53, 6.63, 4.47], [4.6, 7.67, 13.25], [5.26, 4.94, 4.15], [1.1, 13.31, 13.09], [7.42, 12.41, 11.96], [2.02, 9.2, 10.79], [0.23, 10.07, 7.44], [3.35, 7.77, 7.36], [14.46, 9.49, 3.76], [2.18, 3.12, 3.35], [5.86, 9.26, 9.94], [4.58, 13.08, 14.54], [4.11, 12.18, 10.81], [6.8, 4.34, 13.37]], "Te": [[12.87, 2.71, 15.02], [8.3, 1.93, 3.51], [2.66, 11.62, 5.21], [11.71, 4.04, 2.77], [2.5, 2.73, 8.14], [6.08, 8.38, 3.88], [11.59, 13.46, 7.98], [7.18, 9.42, 1.52], [5.62, 0.42, 0.07], [0.88, 3.55, 12.55], [15.11, 6.31, 9.05], [14.75, 11.78, 10.91], [9.05, 2.68, 9.76], [4.13, 5.59, 10.02], [14.0, 0.83, 6.15], [8.18, 11.87, 5.81], [14.17, 13.3, 5.38], [1.47, 11.8, 15.2], [13.49, 7.05, 6.82], [12.74, 12.48, 1.27], [0.9, 0.78, 0.42], [8.96, 14.12, 1.98], [11.42, 8.09, 1.26], [7.59, 4.98, 10.28], [12.88, 7.48, 3.64], [4.59, 10.23, 14.0], [14.8, 3.89, 3.23], [15.16, 2.53, 9.21], [4.59, 9.96, 7.8], [9.33, 13.82, 13.07], [4.24, 4.4, 12.51], [6.13, 0.92, 12.69], [13.84, 7.58, 12.6], [6.84, 14.39, 6.0], [11.0, 1.2, 2.96], [10.82, 0.87, 0.19], [3.52, 6.35, 0.89], [13.96, 0.37, 12.44], [15.11, 13.09, 2.76], [8.98, 8.1, 8.46], [11.91, 3.9, 11.15], [8.32, 6.84, 4.42], [9.65, 12.15, 0.12], [8.39, 4.18, 1.59], [10.97, 9.14, 13.37], [7.89, 14.25, 8.93], [1.84, 3.29, 0.03], [11.49, 1.2, 11.55], [2.11, 13.63, 7.58], [14.6, 1.19, 2.85], [11.25, 4.63, 13.81], [10.82, 10.6, 10.93], [1.09, 6.28, 12.07], [9.75, 8.71, 5.86], [11.16, 12.55, 5.45], [5.23, 2.42, 3.47], [13.32, 10.21, 9.07], [10.62, 4.3, 5.39], [9.54, 7.05, 11.96], [2.42, 0.76, 6.14], [5.8, 3.19, 6.97], [3.17, 10.12, 2.75], [11.28, 7.04, 9.72], [7.38, 6.43, 14.86], [7.43, 5.63, 7.56], [14.24, 10.56, 15.12], [6.48, 1.68, 9.16], [4.81, 13.53, 8.75], [5.86, 13.92, 3.27], [15.17, 14.98, 10.01], [5.78, 3.27, 0.79], [12.86, 4.3, 6.95], [3.49, 0.93, 11.89], [11.36, 0.84, 7.07], [9.72, 10.03, 2.47], [7.26, 10.18, 13.13], [1.08, 7.69, 0.45], [13.7, 6.17, 14.96], [8.42, 11.4, 8.54], [3.06, 13.82, 3.59], [12.21, 12.82, 11.9]]}}, "density": {"method": "The volume that VASP's r²SCAN+rVV10 gave after the learned potential's quench.", "known_error": "It was about 4% under the measured density in 32 chalcogenide glasses and films.", "g_per_cm3": 5.54}, "thermal_conductivity": {"method": "Calculated by the harmonic theory of Allen and Feldman, in r²SCAN+rVV10 without spin, by our plane-wave PAW DFT code. That relaxed the cell's atoms again at its volume, to 0.003 eV/Å, and found its force constants by perturbation theory, at 300 eV and Γ. They were interpolated to 4×4×4 wavevectors. The long-ranged forces of the Born charges are left out in this cell, and the levels there are smeared by 0.05 eV. A mode's diffusivity sums its couplings to the others by the heat flux, and we gave that sum's delta function a Gaussian's standard deviation of 0.26 meV, which is four spacings of the lower half of the modes. The modes have Bose–Einstein statistics, and the structure is frozen at every temperature. Anharmonicity, the long free paths of sound waves, any electrons' heat and a film's interfaces are left out.", "known_error": "It usually reads low, and it failed its check on changes. For about 35 chalcogenide glasses and films at room temperature, it gave a median of about 0.75 of the measured value, and 0.6 to 1.15 for eight in ten. Most bulk selenides read about 0.7, as did Ge₂Sb₂Te₅, the best-measured film, while one laboratory's films and two Te-rich glasses mostly read high. It followed the changes among bulk Ge–Ga–Se glasses, but among like tellurides it did worse than assuming none. Other temperatures are unchecked, and many such glasses soften or crystallise below 600 K.", "at_300_k_w_per_m_k": 0.143, "along_x_y_and_z_at_300_k_w_per_m_k": [0.149, 0.146, 0.135], "by_temperature_w_per_m_k": {"100 K": 0.136, "150 K": 0.14, "200 K": 0.142, "250 K": 0.143, "300 K": 0.143, "400 K": 0.144, "500 K": 0.144, "600 K": 0.144}, "notes_on_the_results": {"cautions": ["Its response to a field was very uneven, or off by over 10% by the program's estimate, so it was run again without the field."]}}, "run_times": ["r²SCAN+rVV10 relaxation, perturbation theory with a field and Allen–Feldman sums in our DFT code (100 atoms): 4,072 s on 16 vCPUs (AMD EPYC).", "r²SCAN+rVV10 relaxation, perturbation theory and Allen–Feldman sums in our DFT code (100 atoms): 3,689 s on 16 vCPUs (AMD EPYC)."]}